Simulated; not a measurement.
{"formula": "SrRh4Sn2", "space_group": "P4_2/mnm", "property": "electric field gradients and quadrupole couplings", "method": {"name": "r²SCAN", "program": "dft", "known_error": "In our tests on 74 crystals, 83 quadrupole couplings of various elements lay typically 10% from the measured ones, and within 25% four times in five, though small ones can be far off."}, "notes": ["The gradients are for atoms at rest. Vzz is the tensor's principal value of largest size. A coupling is the size of eQVzz/h, for the isotope's tabulated quadrupole moment Q (Stone, IAEA, INDC(NDS)-0833, 2021).", "Spin–orbit coupling is left out, which can move the gradients at and beside Sn. In our tests it moved some heavy elements' by next to nothing, and Bi's in Bi₂Se₃ by over half."], "caution": "Some of these results are doubtful; see the notes after them.", "structure": {"cell": {"a": 8.138, "c": 4.043}, "sites": [["Sr", "2a", 0, 0, 0], ["Rh", "8i", 0.1436, 0.576, 0], ["Sn", "4f", 0.2735, 0.2735, 0]], "relaxed_in": "r²SCAN", "starting_structure": "a calculated one from the Alexandria database"}, "values": {"sites": {"Sr": {"Vzz_1e21_V_per_m2": -2.65, "asymmetry": 0.37, "Vzz_axis": "at right angles to c (towards a neighbouring Sn)", "isotope": "87Sr", "quadrupole_coupling_size_MHz": 19.5, "highest_NQR_line_MHz": 3.22}, "Rh": {"Vzz_1e21_V_per_m2": -2.55, "asymmetry": 0.47}, "Sn": {"Vzz_1e21_V_per_m2": 12.2, "asymmetry": 0.19}}}, "ground_state": {"method": "r²SCAN", "program": "dft", "energy_above_hull_meV_per_atom": 53, "magnetic_order": "none"}, "notes_on_the_results": {"notes": ["At Rh and Sn, a coarser mesh of k-points may change the gradient by up to a quarter, or by 0.04 × 10²¹ V/m² where it is small."]}, "run_times": {"this_property": ["r²SCAN single point with electric field gradients (14 atoms, 704 k-points): 16 s on 16 vCPUs (Intel Xeon).", "r²SCAN single point with electric field gradients (14 atoms, 350 k-points): 50 s on 4 vCPUs (Intel Xeon).", "Together these used 7.6 vCPU-minutes."]}}